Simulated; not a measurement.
{"formula": "TbPO4", "space_group": "I4_1/amd", "property": "how the gap and the moments change with volume and pressure", "method": {"name": "a calculation under pressure, starting from the crystal as relaxed in BLYP", "program": "our DFT code", "run_in": "BLYP", "as_run": ["Our DFT code calculated the response to pressure, in BLYP."], "in_general": "The crystal is held at 2% less and more volume, or 1% if its gap is narrow, with its shape and atoms relaxed, in the ground state's own method and magnetic order. The gap is that method's own, and not a hybrid's. No slope counts where the two sides differ widely, as when another band edge or spin state takes over. Our DFT code or VASP gives each cell's forces, stress, moments and levels. Our DFT code relaxes the atoms, and our own scripts do so for VASP, whose stress they correct for its cutoff. They also choose the cells and take differences.", "caveats": ["Our PAW files hold the 4f electrons of Tb in the core, as those of a trivalent ion, so its 4f moments and levels are left out unless a method treats that shell by name."]}, "notes": ["Our DFT code calculated the response to pressure, in BLYP."], "structure": {"origin_choice": 2, "cell": {"a": 7.057, "c": 6.141}, "sites": [["Tb", "4a", 0, 0.75, 0.125], ["P", "4b", 0, 0.25, 0.375], ["O", "16h", 0, 0.0773, 0.2162]], "relaxed_in": "BLYP", "starting_structure": "a measured one from the Crystallography Open Database"}, "values": {"gap's_slope_with_the_logarithm_of_the_volume_in_eV": -7.48, "gap's_slope_with_pressure_in_meV_per_GPa": 61.5, "least_direct_gap's_slope_with_the_logarithm_of_the_volume_in_eV": -7.48, "growth_of_the_moments_for_1%_more_volume_in_%": null, "bulk_modulus_under_hydrostatic_pressure_in_GPa": 122}, "notes_on_the_results": {"notes": ["Under pressure: with 2% less and more volume (steps of 0.02 in ln V), and the shape and atoms relaxed, the pressure changes by +2.59 and −2.27 GPa, which is a bulk modulus of 122 GPa. Each 1% of volume changes a by 0.44% and c by 0.13%.", "The BLYP gap changes by +151 meV when squeezed and by −148 meV when stretched, so dE/d ln V is −7.48 eV and dE/dP is 61.5 meV per GPa.", "The gap stays direct, so the least direct gap has the same slope."]}, "run_times": {"this_calculation": ["Our DFT code, BLYP relaxation in a fixed cell, 5 runs (12 atoms, 256 k-points): from 10 s (1 step) to 32 s (4 steps) on 4 vCPUs (AMD EPYC), summing to 1.7 min.", "Our DFT code, BLYP single point with band energies, 3 runs (12 atoms, 4×4×4 k-mesh, bands at 38 k-points): 7 to 9 s each on 4 vCPUs (AMD EPYC), summing to 25 s.", "Together these used 8.5 vCPU-minutes."]}}